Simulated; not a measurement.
{"formula": "Cs2Au3Sb4", "space_group": "Fmmm", "property": "Mössbauer parameters", "of": {"nucleus": "197Au"}, "method": {"name": "r²SCAN+rVV10", "program": "dft", "known_error": "Those of linear gold(I) were 11 to 38% too small, and those of square-planar gold(III) up to 1.9 mm/s off, most of all where the measured one is near zero."}, "notes": ["Spin–orbit coupling is left out, which can move the gradients at and beside Au and Sb. In our tests it moved some heavy elements' by next to nothing, and Bi's in Bi₂Se₃ by over half.", "The line was fitted to shifts from −1.47 to +2.45 mm/s, so one outside that range may be further off."], "structure": {"cell": {"a": 7.325, "b": 12.71, "c": 13.141}, "sites": [["Cs", "8i", 0, 0, 0.3589], ["Au", "4a", 0, 0, 0], ["Au", "8e", 0.25, 0.25, 0], ["Sb", "16m", 0, 0.1709, 0.1272]], "relaxed_in": "r²SCAN+rVV10", "starting_structure": "a calculated one from the Open Quantum Materials Database"}, "values": {"sites": {"Au1": {"isomer_shift_mm_per_s": null, "quadrupole_splitting_mm_per_s": 3.26, "Vzz_1e21_V_per_m2": 29.0, "asymmetry": 0.6, "Vzz_axis": "along a"}, "Au2": {"isomer_shift_mm_per_s": null, "quadrupole_splitting_mm_per_s": 3.95, "Vzz_1e21_V_per_m2": 37.1, "asymmetry": 0.17, "Vzz_axis": "at 89° to its shortest bond (to Sb)"}}}, "ground_state": {"method": "r²SCAN+rVV10", "program": "dft", "energy_above_hull_meV_per_atom": 34, "magnetic_order": "none"}, "notes_on_the_results": {"notes": ["The parameters are for atoms at rest. Velocities are for the γ ray of 77.3 keV. The splitting has the sign of eQVzz, for the ground level's tabulated quadrupole moment Q of +547 mb (Stone, IAEA, INDC(NDS)-0833, 2021). A site's number counts its element's sites in the structure's order.", "At Au1 the isomer shift comes out as +3.29 mm/s.", "At Au2 the isomer shift comes out as +3.42 mm/s.", "By Löwdin's projections in the DFT code, Au1's d orbitals hold 9.63 electrons, and dxy + dx²−y² − (dxz + dyz)/2 − dz² is −0.17, with z along the axis of Vzz; Au2's d orbitals hold 9.59 electrons, and dxy + dx²−y² − (dxz + dyz)/2 − dz² is −0.21, with z along the axis of Vzz. These counts move charge from anions to cations, so they compare only between sites with like neighbours, and to about 0.03 electron. A positive imbalance makes Vzz more positive, but uneven p orbitals, which aren't counted, often outweigh it.", "The isomer shift is against a source in Pt, from the density at the nucleus by a straight line that is fitted to the measured shifts of 12 sites. It misses those by nearly a fifth of their range, so the shift isn't given as a value."]}, "run_times": {"this_property": ["r²SCAN+rVV10 single point with electric field gradients (9 atoms, 11×11×11 k-mesh): 65 s on 4 vCPUs (Intel Xeon).", "r²SCAN+rVV10 single point with electric field gradients on a coarser k-mesh as a check (9 atoms, 640 k-points): 2.1 min on 4 vCPUs (Intel Xeon).", "r²SCAN+rVV10 single point (9 atoms, 7×7×7 k-mesh): 20 s on 16 vCPUs (Intel Xeon).", "Together these used 18 vCPU-minutes."]}}